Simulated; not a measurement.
{"formula": "Sm2Hf2O5S2", "space_group": "I4/mmm", "property": "band gap", "method": {"name": "HSE06, without phonons or spin–orbit coupling, but for the values that name the coupling", "program": "our DFT code", "known_error": "In our tests on six semiconductors with 4f electrons in the core, HSE06's gap was narrower than the measured one, mostly an edge of absorption, by 0.35 eV on average and by up to 0.6."}, "notes": ["Real 4f levels can lie within the gap, and absorb light below it.", "Coordinates of k are in the reciprocal axes of the conventional cell.", "The remaining notes are on the crystal's structure and ground state.", "Sm is calculated as trivalent, with its 4f electrons held in the core, so their moment and levels are left out. Its PAW file is pslibrary's, regenerated with an added f projector that was set by agreement with VASP.", "Sm's empty 4f level may really lie below the conduction band, and narrow the gap.", "The ground state's values with spin–orbit coupling are our DFT code's without it, plus the changes that VASP finds in r²SCAN, since our DFT code can't add it with our PAW files that hold 4f electrons in the core."], "values": {"band_gap_eV": 3.41, "gap_type": "direct", "valence_top_at": "zone-boundary point k = (0, 0, 1)", "conduction_bottom_at": "zone-boundary point k = (0, 0, 1)", "least_direct_gap_eV": 3.41, "band_gap_with_spin_orbit_eV": 3.33, "least_direct_gap_with_spin_orbit_eV": 3.33}, "structure": {"cell": {"a": 3.953, "c": 23.816}, "sites": [["Sm", "4e", 0, 0, 0.3288], ["Hf", "4e", 0, 0, 0.0814], ["O", "2a", 0, 0, 0], ["O", "8g", 0, 0.5, 0.1051], ["S", "4e", 0, 0, 0.2061]], "relaxed_in": "r²SCAN", "starting_structure": "a calculated one from the Open Quantum Materials Database"}, "ground_state": {"method": "r²SCAN", "program": "our DFT code", "energy_above_hull_meV_per_atom": 0, "band_gap_eV": 2.86, "band_gap_with_spin_orbit_eV": 2.78, "magnetic_order_without_4f_moments": "none"}, "notes_on_the_results": {"notes": ["The valence bands are as high at Γ, to within 0.01 eV.", "The gap with spin–orbit coupling is HSE06's, less the 0.08 eV that the coupling takes from the gap in VASP's r²SCAN on this structure. That is only an estimate. The least direct gap with it is estimated in the same way. The coupling can't be added in our DFT code, since our PAW files with 4f electrons in the core are only scalar-relativistic."]}, "run_times": {"this_property": ["Our DFT code, HSE06 single point with band energies (11 atoms, 49 k-points, bands at 1 k-point): 45 s on 16 vCPUs (Intel Xeon)."]}}